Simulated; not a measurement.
{"material": "Si₀.₀₃₁₂₅Ge₀.₉₆₈₇₅/ZnSe₀.₈₁₂₅Te₀.₁₈₇₅ on GaAs(110)", "family": "junctions between semiconductors of different families", "design": {"substrate": "GaAs", "face": "110", "first": "Si0.03125Ge0.96875", "second": "ZnSe0.8125Te0.1875"}, "junction": "Si₀.₀₃₁₂₅Ge₀.₉₆₈₇₅/ZnSe₀.₈₁₂₅Te₀.₁₈₇₅ on GaAs(110)", "substrate": "GaAs", "face": "110", "method": "VASP. Each layer is strained to the substrate's lattice and relaxed in r²SCAN+rVV10. Its band edges are HSE06's, plus the shift that spin–orbit coupling gives the valence edge in r²SCAN. A superlattice of the two, relaxed in r²SCAN, lines them up. An alloy's conduction edge is the centre of its lowest unfolded valley. Its valence edge comes from the centre of its cell's three top levels, split again by the standard three-band formula, with its parents' calculated splitting under this strain and the cell's own strength of spin–orbit coupling.", "check_against_measurements": {"summary": "Against 14 measured junctions between families, the barrier for holes missed by 0.38 eV on average and by up to 0.75. Ten have germanium or its tin alloy as one side, six of them from one laboratory, and all ten steps came out too large in size. Only two join a III–V to a II–VI, and both came out about 0.2 eV too small. The other two, with silicon and copper chloride, came out 0.6 eV too small, and silicon-rich layers were left out of these rules after that was seen. Ten were measured on (001), where the offset depends on the interface's make-up, and all were calculated on (110). Barriers for electrons missed by 0.34 on average, their changes were no better than predicting none, and the gaps weren't scored.", "properties": {"barrier for holes": {"bar": "missed, with values 0.38 eV off on average against a bar of 0.34, though its error in a change is 0.17 where predicting no change has 0.49", "least_change_taken_as_resolved": "0.65 eV"}}, "failed": {"barrier for electrons": "an error in a change of 0.34 eV, against a bar of 0.17 and 0.33 for predicting no change"}}, "limits": "The atoms are at rest and the interfaces abrupt. Each layer is taken as coherent and uniform, whether or not it could be grown so. This method's gaps are mostly too small, by up to about 0.3 eV in cubic III–V compounds, 0.5 in cubic II–VI ones and 0.9 in ZnO, so it can close a narrow gap that is really open. Real interfaces between families mix and dope each other, which is left out. Against the centre of the top levels in cells of 256 atoms, in r²SCAN without spin–orbit coupling, an alloy's valence edge was mostly within 0.04 eV, but up to 0.12 too low in alloys of very unlike anions, whose highest, partly localised level lay up to 0.18 above it. The small cell also mixes the valleys, so the conduction edge can lie 0.3 eV above the cell's lowest level, and is then uncertain by about 0.1.", "definition": "A barrier is the step in energy that a carrier meets in passing from the first layer into the second, as the mean of the superlattice's two interfaces. For electrons it is the second layer's conduction edge less the first's, and for holes the first layer's valence edge less the second's.", "barriers_eV": {"HSE06": {"electrons": 0.138, "holes": 1.221}, "HSE06 with spin–orbit coupling": {"electrons": 0.138, "holes": 1.161}}, "alignment_as_calculated": "of type I, with both carriers in the first layer, though its smaller barrier is near enough to zero for the method's error to change the type", "first_layer": {"material": "Si0.03125Ge0.96875", "cell": "one special quasirandom structure of 32 atoms", "unstrained_a_by_Vegards_law_A": 5.643, "mean_strain_in_plane_percent": 0.14, "strain_along_growth_axis_percent": -0.04, "mean_tensile_stress_in_plane_GPa": 0.2, "mean_bond_lengths_A": {"Ge–Ge": 2.448, "Si–Ge": 2.409}, "band_gap_eV": {"HSE06": 0.808, "HSE06 with spin–orbit coupling": 0.72}, "HSE06_valleys_above_conduction_edge_eV": {"L": [0.0, 0.0, 0.02, 0.02], "Γ": [0.15], "Δ": [0.23, 0.23, 0.23], "X": [0.4, 0.4, 0.39]}, "splitting_of_top_two_valence_bands_from_its_parents_under_this_strain_eV": 0.011, "small_cells_own_highest_level_above_the_valence_edge_eV": 0.0, "structure_before_relaxing": {"cell_A": [[7.992, 0.0, 0.0], [0.0, 11.302, 0.0], [0.0, 0.0, 7.974]], "symbols": ["Si", "Ge", "Ge", "Ge", "Ge", "Ge", "Ge", "Ge", "Ge", "Ge", "Ge", "Ge", "Ge", "Ge", "Ge", "Ge", "Ge", "Ge", "Ge", "Ge", "Ge", "Ge", "Ge", "Ge", "Ge", "Ge", "Ge", "Ge", "Ge", "Ge", "Ge", "Ge"], "positions_A": [[0.0, 0.0, 0.997], [0.0, 1.413, 2.99], [1.998, 2.826, 2.99], [1.998, 4.238, 0.997], [0.0, 0.0, 4.984], [0.0, 1.413, 6.977], [1.998, 2.826, 6.977], [1.998, 4.238, 4.984], [0.0, 5.651, 0.997], [0.0, 7.064, 2.99], [1.998, 8.476, 2.99], [1.998, 9.889, 0.997], [0.0, 5.651, 4.984], [0.0, 7.064, 6.977], [1.998, 8.476, 6.977], [1.998, 9.889, 4.984], [3.996, 0.0, 0.997], [3.996, 1.413, 2.99], [5.994, 2.826, 2.99], [5.994, 4.238, 0.997], [3.996, 0.0, 4.984], [3.996, 1.413, 6.977], [5.994, 2.826, 6.977], [5.994, 4.238, 4.984], [3.996, 5.651, 0.997], [3.996, 7.064, 2.99], [5.994, 8.476, 2.99], [5.994, 9.889, 0.997], [3.996, 5.651, 4.984], [3.996, 7.064, 6.977], [5.994, 8.476, 6.977], [5.994, 9.889, 4.984]]}, "structure_after_relaxing": {"cell_A": [[7.992, 0.0, 0.0], [0.0, 11.302, 0.0], [0.0, 0.0, 7.977]], "symbols": ["Si", "Ge", "Ge", "Ge", "Ge", "Ge", "Ge", "Ge", "Ge", "Ge", "Ge", "Ge", "Ge", "Ge", "Ge", "Ge", "Ge", "Ge", "Ge", "Ge", "Ge", "Ge", "Ge", "Ge", "Ge", "Ge", "Ge", "Ge", "Ge", "Ge", "Ge", "Ge"], "positions_A": [[-0.0, -0.001, 0.997], [-0.0, 1.39, 2.964], [1.993, 2.818, 2.987], [1.998, 4.239, 0.997], [0.0, -0.001, 4.986], [-0.0, 1.39, 7.008], [1.993, 2.818, 6.984], [1.993, 4.232, 4.986], [0.0, 5.65, 0.997], [-0.0, 7.065, 2.992], [1.993, 8.483, 2.987], [1.97, 9.913, 0.997], [-0.0, 5.65, 4.986], [0.0, 7.065, 6.98], [1.993, 8.483, 6.985], [1.997, 9.89, 4.986], [3.996, -0.001, 0.997], [3.996, 1.414, 2.991], [5.999, 2.818, 2.987], [5.994, 4.239, 0.997], [3.996, -0.0, 4.986], [3.996, 1.414, 6.981], [5.999, 2.818, 6.984], [5.999, 4.232, 4.986], [3.996, 5.651, 0.997], [3.996, 7.071, 2.988], [5.998, 8.483, 2.987], [6.021, 9.913, 0.997], [3.996, 5.65, 4.986], [3.996, 7.071, 6.984], [5.998, 8.483, 6.985], [5.994, 9.89, 4.986]]}}, "second_layer": {"material": "ZnSe0.8125Te0.1875", "cell": "one special quasirandom structure of 32 atoms", "unstrained_a_by_Vegards_law_A": 5.73, "mean_strain_in_plane_percent": -1.38, "strain_along_growth_axis_percent": 1.09, "mean_tensile_stress_in_plane_GPa": -1.7, "mean_bond_lengths_A": {"Zn–Se": 2.444, "Zn–Te": 2.58}, "band_gap_eV": {"HSE06": 2.167, "HSE06 with spin–orbit coupling": 2.02}, "HSE06_valleys_above_conduction_edge_eV": {"Γ": [0.0], "L": [1.19, 1.19, 0.96, 0.96], "X": [1.27, 1.27, 1.11], "Δ": [1.38, 1.38, 1.21]}, "splitting_of_top_two_valence_bands_from_its_parents_under_this_strain_eV": 0.093, "small_cells_own_highest_level_above_the_valence_edge_eV": 0.115, "structure_before_relaxing": {"cell_A": [[7.992, 0.0, 0.0], [0.0, 11.302, 0.0], [0.0, 0.0, 8.171]], "symbols": ["Zn", "Se", "Zn", "Se", "Zn", "Se", "Zn", "Se", "Zn", "Se", "Zn", "Se", "Zn", "Se", "Zn", "Te", "Zn", "Se", "Zn", "Se", "Zn", "Se", "Zn", "Te", "Zn", "Se", "Zn", "Se", "Zn", "Se", "Zn", "Te"], "positions_A": [[0.0, 0.0, 1.021], [0.0, 1.413, 3.064], [1.998, 2.826, 3.064], [1.998, 4.238, 1.021], [0.0, 0.0, 5.107], [0.0, 1.413, 7.15], [1.998, 2.826, 7.15], [1.998, 4.238, 5.107], [0.0, 5.651, 1.021], [0.0, 7.064, 3.064], [1.998, 8.476, 3.064], [1.998, 9.889, 1.021], [0.0, 5.651, 5.107], [0.0, 7.064, 7.15], [1.998, 8.476, 7.15], [1.998, 9.889, 5.107], [3.996, 0.0, 1.021], [3.996, 1.413, 3.064], [5.994, 2.826, 3.064], [5.994, 4.238, 1.021], [3.996, 0.0, 5.107], [3.996, 1.413, 7.15], [5.994, 2.826, 7.15], [5.994, 4.238, 5.107], [3.996, 5.651, 1.021], [3.996, 7.064, 3.064], [5.994, 8.476, 3.064], [5.994, 9.889, 1.021], [3.996, 5.651, 5.107], [3.996, 7.064, 7.15], [5.994, 8.476, 7.15], [5.994, 9.889, 5.107]]}, "structure_after_relaxing": {"cell_A": [[7.992, 0.0, 0.0], [0.0, 11.302, 0.0], [0.0, 0.0, 8.192]], "symbols": ["Zn", "Se", "Zn", "Se", "Zn", "Se", "Zn", "Se", "Zn", "Se", "Zn", "Se", "Zn", "Se", "Zn", "Te", "Zn", "Se", "Zn", "Se", "Zn", "Se", "Zn", "Te", "Zn", "Se", "Zn", "Se", "Zn", "Se", "Zn", "Te"], "positions_A": [[0.012, -0.017, 1.024], [0.021, 1.428, 3.016], [1.998, 2.869, 3.054], [1.998, 4.226, 1.024], [0.001, 0.185, 5.12], [0.021, 1.428, 7.224], [1.998, 2.869, 7.186], [1.998, 4.224, 5.12], [0.006, 5.615, 1.024], [0.013, 7.021, 3.026], [1.998, 8.43, 2.969], [1.998, 9.877, 1.024], [0.087, 5.734, 5.12], [0.013, 7.021, 7.214], [1.998, 8.43, 7.271], [1.998, 9.875, 5.12], [3.984, -0.017, 1.024], [3.975, 1.428, 3.016], [5.994, 2.782, 2.968], [5.994, 4.231, 1.024], [3.995, 0.185, 5.12], [3.975, 1.428, 7.224], [5.994, 2.782, 7.272], [5.994, 4.219, 5.12], [3.99, 5.615, 1.024], [3.983, 7.021, 3.026], [5.994, 8.413, 2.981], [5.994, 9.879, 1.024], [3.909, 5.734, 5.12], [3.983, 7.021, 7.214], [5.994, 8.413, 7.259], [5.994, 9.877, 5.12]]}}, "superlattice_before_relaxing": {"cell_A": [[7.992, 0.0, 0.0], [0.0, 11.302, 0.0], [0.0, 0.0, 32.339]], "symbols": ["Si", "Ge", "Ge", "Ge", "Ge", "Ge", "Ge", "Ge", "Ge", "Ge", "Ge", "Ge", "Ge", "Ge", "Ge", "Ge", "Ge", "Ge", "Ge", "Ge", "Ge", "Ge", "Ge", "Ge", "Ge", "Ge", "Ge", "Ge", "Ge", "Ge", "Ge", "Ge", "Si", "Ge", "Ge", "Ge", "Ge", "Ge", "Ge", "Ge", "Ge", "Ge", "Ge", "Ge", "Ge", "Ge", "Ge", "Ge", "Ge", "Ge", "Ge", "Ge", "Ge", "Ge", "Ge", "Ge", "Ge", "Ge", "Ge", "Ge", "Ge", "Ge", "Ge", "Ge", "Zn", "Se", "Zn", "Se", "Zn", "Se", "Zn", "Se", "Zn", "Se", "Zn", "Se", "Zn", "Se", "Zn", "Te", "Zn", "Se", "Zn", "Se", "Zn", "Se", "Zn", "Te", "Zn", "Se", "Zn", "Se", "Zn", "Se", "Zn", "Te", "Zn", "Se", "Zn", "Se", "Zn", "Se", "Zn", "Se", "Zn", "Se", "Zn", "Se", "Zn", "Se", "Zn", "Te", "Zn", "Se", "Zn", "Se", "Zn", "Se", "Zn", "Te", "Zn", "Se", "Zn", "Se", "Zn", "Se", "Zn", "Te"], "positions_A": [[7.992, 11.301, 0.997], [-0.0, 1.39, 2.964], [1.993, 2.818, 2.987], [1.998, 4.239, 0.997], [0.0, 11.301, 4.986], [7.992, 1.39, 7.008], [1.993, 2.818, 6.984], [1.993, 4.232, 4.986], [0.0, 5.65, 0.997], [7.992, 7.065, 2.992], [1.993, 8.483, 2.987], [1.97, 9.913, 0.997], [7.992, 5.65, 4.986], [0.0, 7.065, 6.98], [1.993, 8.483, 6.985], [1.997, 9.89, 4.986], [3.996, 11.301, 0.997], [3.996, 1.414, 2.991], [5.999, 2.818, 2.987], [5.994, 4.239, 0.997], [3.996, 11.302, 4.986], [3.996, 1.414, 6.981], [5.999, 2.818, 6.984], [5.999, 4.232, 4.986], [3.996, 5.651, 0.997], [3.996, 7.071, 2.988], [5.998, 8.483, 2.987], [6.021, 9.913, 0.997], [3.996, 5.65, 4.986], [3.996, 7.071, 6.984], [5.998, 8.483, 6.985], [5.994, 9.89, 4.986], [7.992, 11.301, 8.975], [-0.0, 1.39, 10.941], [1.993, 2.818, 10.965], [1.998, 4.239, 8.975], [0.0, 11.301, 12.963], [7.992, 1.39, 14.985], [1.993, 2.818, 14.962], [1.993, 4.232, 12.963], [0.0, 5.65, 8.975], [7.992, 7.065, 10.969], [1.993, 8.483, 10.965], [1.97, 9.913, 8.975], [7.992, 5.65, 12.963], [0.0, 7.065, 14.957], [1.993, 8.483, 14.962], [1.997, 9.89, 12.963], [3.996, 11.301, 8.975], [3.996, 1.414, 10.968], [5.999, 2.818, 10.965], [5.994, 4.239, 8.975], [3.996, 11.302, 12.963], [3.996, 1.414, 14.958], [5.999, 2.818, 14.962], [5.999, 4.232, 12.963], [3.996, 5.651, 8.975], [3.996, 7.071, 10.965], [5.998, 8.483, 10.965], [6.021, 9.913, 8.975], [3.996, 5.65, 12.963], [3.996, 7.071, 14.961], [5.998, 8.483, 14.962], [5.994, 9.89, 12.963], [0.012, 11.285, 16.979], [0.021, 1.428, 18.971], [1.998, 2.869, 19.009], [1.998, 4.226, 16.979], [0.001, 0.185, 21.075], [0.021, 1.428, 23.178], [1.998, 2.869, 23.14], [1.998, 4.224, 21.075], [0.006, 5.615, 16.979], [0.013, 7.021, 18.981], [1.998, 8.43, 18.924], [1.998, 9.877, 16.979], [0.087, 5.734, 21.075], [0.013, 7.021, 23.169], [1.998, 8.43, 23.225], [1.998, 9.875, 21.075], [3.984, 11.285, 16.979], [3.975, 1.428, 18.971], [5.994, 2.782, 18.923], [5.994, 4.231, 16.979], [3.995, 0.185, 21.075], [3.975, 1.428, 23.178], [5.994, 2.782, 23.226], [5.994, 4.219, 21.075], [3.99, 5.615, 16.979], [3.983, 7.021, 18.98], [5.994, 8.413, 18.935], [5.994, 9.879, 16.979], [3.909, 5.734, 21.075], [3.983, 7.021, 23.169], [5.994, 8.413, 23.214], [5.994, 9.877, 21.075], [0.012, 11.285, 25.171], [0.021, 1.428, 27.163], [1.998, 2.869, 27.201], [1.998, 4.226, 25.171], [0.001, 0.185, 29.267], [0.021, 1.428, 31.37], [1.998, 2.869, 31.332], [1.998, 4.224, 29.267], [0.006, 5.615, 25.171], [0.013, 7.021, 27.172], [1.998, 8.43, 27.116], [1.998, 9.877, 25.171], [0.087, 5.734, 29.267], [0.013, 7.021, 31.361], [1.998, 8.43, 31.417], [1.998, 9.875, 29.267], [3.984, 11.285, 25.171], [3.975, 1.428, 27.163], [5.994, 2.782, 27.115], [5.994, 4.231, 25.171], [3.995, 0.185, 29.267], [3.975, 1.428, 31.37], [5.994, 2.782, 31.418], [5.994, 4.219, 29.267], [3.99, 5.615, 25.171], [3.983, 7.021, 27.172], [5.994, 8.413, 27.127], [5.994, 9.879, 25.171], [3.909, 5.734, 29.267], [3.983, 7.021, 31.361], [5.994, 8.413, 31.406], [5.994, 9.877, 29.267]]}, "superlattice_after_relaxing": {"cell_A": [[7.992, 0.0, 0.0], [0.0, 11.302, 0.0], [0.0, 0.0, 32.339]], "symbols": ["Si", "Ge", "Ge", "Ge", "Ge", "Ge", "Ge", "Ge", "Ge", "Ge", "Ge", "Ge", "Ge", "Ge", "Ge", "Ge", "Ge", "Ge", "Ge", "Ge", "Ge", "Ge", "Ge", "Ge", "Ge", "Ge", "Ge", "Ge", "Ge", "Ge", "Ge", "Ge", "Si", "Ge", "Ge", "Ge", "Ge", "Ge", "Ge", "Ge", "Ge", "Ge", "Ge", "Ge", "Ge", "Ge", "Ge", "Ge", "Ge", "Ge", "Ge", "Ge", "Ge", "Ge", "Ge", "Ge", "Ge", "Ge", "Ge", "Ge", "Ge", "Ge", "Ge", "Ge", "Zn", "Se", "Zn", "Se", "Zn", "Se", "Zn", "Se", "Zn", "Se", "Zn", "Se", "Zn", "Se", "Zn", "Te", "Zn", "Se", "Zn", "Se", "Zn", "Se", "Zn", "Te", "Zn", "Se", "Zn", "Se", "Zn", "Se", "Zn", "Te", "Zn", "Se", "Zn", "Se", "Zn", "Se", "Zn", "Se", "Zn", "Se", "Zn", "Se", "Zn", "Se", "Zn", "Te", "Zn", "Se", "Zn", "Se", "Zn", "Se", "Zn", "Te", "Zn", "Se", "Zn", "Se", "Zn", "Se", "Zn", "Te"], "positions_A": [[7.994, 11.353, 1.062], [-0.003, 1.545, 2.956], [1.991, 2.97, 3.0], [1.998, 4.291, 0.951], [0.001, 11.447, 4.98], [7.993, 1.54, 7.001], [1.994, 2.968, 7.002], [1.994, 4.376, 5.0], [-0.001, 5.67, 1.114], [7.988, 7.24, 2.996], [1.991, 8.653, 3.027], [1.953, 9.967, 0.976], [7.991, 5.794, 4.98], [0.001, 7.209, 6.978], [1.994, 8.626, 7.013], [1.997, 10.037, 5.026], [3.991, 11.317, 1.091], [3.999, 1.574, 2.987], [6.001, 2.977, 3.032], [5.991, 4.285, 0.984], [3.995, 11.446, 4.984], [3.996, 1.563, 6.979], [5.999, 2.966, 7.013], [5.997, 4.378, 5.023], [3.994, 5.675, 1.115], [3.998, 7.251, 2.99], [5.999, 8.663, 3.015], [6.036, 9.965, 0.95], [3.996, 5.797, 4.977], [3.995, 7.216, 6.981], [5.999, 8.625, 7.01], [5.995, 10.038, 5.022], [7.993, 11.448, 8.964], [0.001, 1.529, 10.927], [1.993, 2.958, 10.985], [1.999, 4.384, 8.995], [0.002, 11.458, 12.952], [7.988, 1.44, 15.03], [2.0, 2.829, 14.874], [1.996, 4.392, 12.979], [0.0, 5.794, 8.972], [7.993, 7.204, 10.966], [1.993, 8.623, 10.979], [1.969, 10.06, 8.995], [7.992, 5.806, 12.967], [-0.002, 7.099, 15.037], [1.998, 8.486, 14.85], [1.998, 10.048, 12.969], [3.996, 11.446, 8.971], [3.996, 1.554, 10.965], [6.0, 2.956, 10.979], [5.994, 4.384, 8.997], [3.995, 11.459, 12.967], [4.0, 1.438, 15.044], [5.992, 2.836, 14.85], [5.996, 4.393, 12.963], [3.997, 5.795, 8.969], [3.996, 7.215, 10.955], [6.0, 8.623, 10.983], [6.023, 10.059, 8.995], [3.997, 5.807, 12.954], [3.998, 7.094, 15.029], [5.993, 8.495, 14.863], [5.994, 10.051, 12.974], [0.005, 11.266, 16.921], [0.021, 1.287, 19.007], [1.996, 2.717, 19.022], [1.997, 4.133, 16.996], [-0.003, 0.042, 21.097], [0.019, 1.288, 23.188], [1.997, 2.723, 23.124], [1.998, 4.086, 21.075], [0.007, 5.605, 16.906], [0.018, 6.863, 19.015], [1.997, 8.269, 18.897], [1.997, 9.781, 16.967], [0.086, 5.593, 21.103], [0.013, 6.889, 23.176], [1.998, 8.297, 23.19], [1.998, 9.738, 21.04], [3.989, 11.264, 16.932], [3.973, 1.29, 19.012], [5.994, 2.631, 18.897], [5.994, 4.135, 16.957], [3.998, 0.042, 21.098], [3.977, 1.29, 23.184], [5.994, 2.646, 23.198], [5.994, 4.082, 21.047], [3.988, 5.605, 16.902], [3.976, 6.863, 19.012], [5.993, 8.233, 18.917], [5.993, 9.776, 16.996], [3.91, 5.593, 21.102], [3.983, 6.889, 23.176], [5.994, 8.28, 23.184], [5.993, 9.733, 21.042], [0.013, 11.144, 25.172], [0.021, 1.286, 27.168], [2.0, 2.723, 27.169], [1.998, 4.084, 25.149], [0.001, 0.011, 29.255], [0.015, 1.332, 31.374], [2.004, 2.869, 31.379], [1.997, 4.079, 29.217], [0.009, 5.475, 25.165], [0.014, 6.882, 27.163], [2.0, 8.289, 27.083], [1.998, 9.736, 25.142], [0.086, 5.579, 29.248], [0.013, 6.949, 31.321], [1.987, 8.428, 31.501], [2.002, 9.721, 29.236], [3.982, 11.143, 25.163], [3.978, 1.287, 27.151], [5.996, 2.645, 27.086], [5.996, 4.093, 25.144], [3.996, 0.026, 29.243], [3.976, 1.356, 31.321], [5.985, 2.77, 31.497], [5.996, 4.067, 29.242], [3.989, 5.474, 25.166], [3.984, 6.879, 27.167], [5.994, 8.272, 27.089], [5.994, 9.74, 25.142], [3.911, 5.581, 29.256], [3.98, 6.966, 31.329], [6.001, 8.409, 31.477], [5.99, 9.723, 29.227]]}, "run_times": ["r²SCAN+rVV10 relaxation of a strained layer in VASP, 2 runs (32 atoms): 1,938 to 2,545 s each on 16 vCPUs (AMD EPYC).", "r²SCAN and HSE06 levels of a strained layer in VASP, 2 runs (32 atoms): 2,118 to 3,695 s each on 16 vCPUs (AMD EPYC).", "r²SCAN levels of a strained layer, without and with spin–orbit coupling, in VASP, 2 runs (32 atoms): 859 to 1,017 s each on 16 vCPUs (Intel Xeon).", "r²SCAN relaxation of the superlattice in VASP (128 atoms): 3,403 s on 60 vCPUs (AMD EPYC)."]}